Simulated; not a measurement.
{"property": "hyperfine couplings of a paramagnetic defect, as ESR and ENDOR would see them", "host": "SiGe, ordered as zinc blende (the real alloy is random)", "formula": "SiGe", "defect": "Hg on a site of Si", "symbol": "Hg_Si", "charge": 0, "spin_S": "1", "method": "Every coupling is calculated by DFT, and not measured, in the plane-wave PAW program VASP 6.6.1 (a patched build), with the tensors as in Szász, Hornos, Marsman and Gali (Phys. Rev. B 88, 075202). Each is under its method's name: the screened hybrid HSE06; DD-PBE0, an unscreened hybrid with a share of 1/ε∞ = 0.081 of exact exchange (with ε∞ from HSE06 in our DFT code); the meta-GGA r²SCAN; or the GGA PBEsol. With less exact exchange a trapped carrier tends to spread further. The cell has 216 sites, on r²SCAN's lattice from our DFT code, with the Γ point alone, a cutoff of 400 eV and the PAW files Ge_GW, Hg and Si_GW. The starting structure and the spin came from an earlier search over sites, shapes and spins, in r²SCAN and HSE06 in our DFT code. HSE06 relaxed it at that spin, aiming at forces under 0.05 eV/Å. Each method was then made self-consistent at that one structure and spin, from HSE06's orbitals. To show the one k-point's error, which is probably smaller in the hybrids, PBEsol was also run on a 2×2×2 Monkhorst–Pack mesh. It leaves out the frozen core's polarisation at Ge, Hg and Si. No quadrupole coupling is given for Ge, as the field gradient there depends too much on the PAW file or on spin–orbit coupling. No zero-field splitting is given, since this method can't give one for spins on heavier atoms or on separate anions. The calculation is scalar-relativistic, with no spin–orbit coupling, and so has no g shift and no orbital term. It has no vibrations either. Nuclear spins, moments and abundances are from EasySpin's table, after Stone (IAEA INDC(NDS)-0658 and 0650).", "lab_check": "For nuclei other than transition-metal guests' own, the method passed its check against 73 measured couplings of 45 centres: HSE06's median error in a coupling's size was 7%, with 65 within 30%. DD-PBE0's was 7%, r²SCAN's 10% and PBEsol's 19%. HSE06's median error in 16 measured quadrupole couplings' sizes was 8%, and 58 of 71 centres had the point group of their source's model. Signs weren't checked, and many of the measured values were read from abstracts or from others' tables. Another 8 measured centres have no finished calculation.", "known_error": "In tests in HSE06 on a few centres, the largest coupling of the atom with the most spin changed by up to 7% in a cell twice as large (5 centres, in SiC, AlN, Si₃N₄ and HfO₂), by up to 3% with a higher cutoff and finer grids (9 centres), and by under 1% when relaxed further (10). In the first two of those tests, weaker couplings changed by up to 11% and 6%. All of those were at the Γ point. For five more centres in smaller cells of InGaZnO₄, In₂O₃ and ZnO, three of them at a mean-value point, the higher cutoff and finer grids changed none by over 4%. In narrower gaps the spin reaches further, and the errors are larger: for Se⁺ in Si, in PBEsol, 512 sites on a mesh changed the nearest Si's coupling by about 20%, and a weaker one by over a factor of two. Each PAW file was tested on a few small radicals or free ions, against all-electron X2C in PySCF in the same functional, with the coupling's operator by our own code. Each isotope below has VASP's error in a for the worst test with s-like spin, and for the worst with pure p or d spin, whose a comes from polarisation alone, where there was such a test. Those errors are percentages of the all-electron HSE06 value, and a positive one lies on the side away from zero. With p or d spin, much of r²SCAN's and PBEsol's difference from HSE06 in a is this error in the core's treatment, so b and the atoms' spins compare the functionals more fairly. The field gradients weren't tested in that way. Quadrupole couplings of B, Zn, Ga, Ge and In may be somewhat off. Searching 47 defects again, with three times the random moves, found a state that was over 0.1 eV lower at 5 of their 154 stable charges (3%), all in oxides.", "definitions": "Couplings are for H = S·A·I, with the state's whole spin S, and include the sign of the isotope's magnetic moment. The isotropic part a is the contact term. The axial part b is half of the dipolar principal value of largest size, so an axial tensor has a + 2b along its axis and a − b across it. At g = 2, 28.0 MHz splits a line by 1 mT. Vzz is the electric field gradient's principal value of largest size, and η is |Vxx − Vyy|/|Vzz|. In the methods other than HSE06, b and Vzz are from the principal values whose axes lie nearest to HSE06's. An atom's spin is the net spin, in electrons, of all the space that is nearer to it than to any other atom, so a vacancy's is shared among its neighbours. The parts by angular momentum are those within its PAW sphere, which misses much of a diffuse orbital and can take in some of a neighbour's. Places are in Å from the defect's middle. They and the axes are in the Cartesian frame of the primitive cell below. A small v is a vacancy.", "notes": ["Another state, with S = 0, was relaxed too, and in HSE06 lies 0.05 eV above this one, which is too close to tell which is the ground state.", "In PBEsol on the mesh a level is partly filled, or a filled one lies above an empty one, so there the state isn't a gapped ground state at this spin.", "The a of Hg is rough here, as it leaves out the core's polarisation. VASP's term for that is 12% of it in PBEsol."], "structure_in_HSE06": {"in_words": "One Hg lies on a 4-fold site of Si, with 4 Ge at 2.49 to 2.59 Å.", "atoms_as_element_x_y_z_spin": ["Hg 0.00 0.00 0.00 0.24", "Ge 1.44 -1.44 1.44 0.01", "Ge -1.55 -1.39 -1.55 0.24", "Ge 1.39 1.55 -1.55 0.24", "Ge -1.55 1.55 1.39 0.24"]}, "spin_on_all_atoms_by_element": {"HSE06": {"Ge": 1.21, "Hg": 0.24, "Si": 0.55}, "DD-PBE0": {"Ge": 1.16, "Hg": 0.2, "Si": 0.64}, "r²SCAN": {"Ge": 1.2, "Hg": 0.2, "Si": 0.59}, "PBEsol": {"Ge": 1.12, "Hg": 0.17, "Si": 0.7}, "PBEsol on the mesh": {"Ge": 1.12, "Hg": 0.19, "Si": 0.69}}, "isotopes": {"¹⁹⁹Hg": {"I": "1/2", "γ/2π_MHz/T": 7.712, "natural_abundance_percent": 16.87, "tests_on_radicals": {"with s-like spin": {"all_electron_a_in_HSE06_MHz": 6331, "VASP's_error_percent": {"HSE06": 7, "r²SCAN": 8, "PBEsol": 13}}, "VASP's_error_in_b_in_HSE06_percent": 9}}, "⁷³Ge": {"I": "9/2", "γ/2π_MHz/T": -1.49, "Q_barn": -0.19, "natural_abundance_percent": 7.73, "tests_on_radicals": {"with s-like spin": {"all_electron_a_in_HSE06_MHz": -209, "VASP's_error_percent": {"HSE06": 1, "r²SCAN": -2, "PBEsol": 1}}, "with pure p spin": {"all_electron_a_in_HSE06_MHz": -60.2, "VASP's_error_percent": {"HSE06": -3, "r²SCAN": -14, "PBEsol": 0}}, "VASP's_error_in_b_in_HSE06_percent": 1}}, "²⁹Si": {"I": "1/2", "γ/2π_MHz/T": -8.465, "natural_abundance_percent": 4.6832, "tests_on_radicals": {"with s-like spin": {"all_electron_a_in_HSE06_MHz": -416, "VASP's_error_percent": {"HSE06": 1, "r²SCAN": -5, "PBEsol": 2}}, "with pure p spin": {"all_electron_a_in_HSE06_MHz": -145, "VASP's_error_percent": {"HSE06": 3, "r²SCAN": -15, "PBEsol": 8}}, "VASP's_error_in_b_in_HSE06_percent": -1}}}, "about_the_shells": "No symmetry was imposed on the runs. The approximate point group has those of the crystal's operations that keep the nearby atoms within 0.07 Å (0.2 Å in a flexible network, if its bonds match), and the main spins and their couplings within 15%, in HSE06 or on a mesh if one was run. Spins and tensors are averaged over it, since the supercell and its k-point often have less symmetry than the defect. Where they split like nuclei by more than that, the group found is too low. A shell is the nuclei of one element that lie about as far from the defect's middle and whose principal values match within about 5% of the largest, by symmetry or by chance. Its values are their mean, and its place, neighbours and axis are those of one of them. Only the defect's own atoms, those with the most spin and the most strongly coupled are given, and none that lies nearly as close to the defect's image in the next cell. The values are for one frozen structure, whose spin can be gathered on fewer atoms than ESR finds. A real centre that hops or tunnels between like distortions shows their average, and one on another of the host's sites may differ.", "approximate_point_group": "C3v", "shells": [{"nucleus": "¹⁹⁹Hg", "count": 1, "role": "the defect's own", "place_Å": "0.00 0.00 0.00", "from_the_nearest_atom_with_the_most_spin_Å": 2.59, "neighbours": "4 Ge at 2.49 to 2.59 Å", "spin_on_each_atom": {"HSE06": 0.236, "DD-PBE0": 0.203, "r²SCAN": 0.205, "PBEsol": 0.172, "PBEsol on the mesh": 0.189}, "spin_in_its_sphere_in_HSE06": {"s": -0.009, "p": 0.123, "d": 0.029}, "isotropic_a_MHz": {"HSE06": -441, "DD-PBE0": -258, "r²SCAN": -426, "PBEsol": -113, "PBEsol on the mesh": -132}, "axial_b_MHz": {"HSE06": -69.7, "DD-PBE0": -57.7, "r²SCAN": -60.8, "PBEsol": -47.1, "PBEsol on the mesh": -14.9}, "principal_values_in_HSE06_MHz": [-581, -371, -371], "axis_of_b_in_HSE06": "-0.58 0.58 -0.58"}, {"nucleus": "⁷³Ge", "count": 3, "role": "the one with the most spin in HSE06", "place_Å": "1.39 1.55 -1.55", "neighbours": "3 Si at 2.36 to 2.39 Å and 1 Hg at 2.59 Å", "spin_on_each_atom": {"HSE06": 0.238, "DD-PBE0": 0.197, "r²SCAN": 0.21, "PBEsol": 0.161, "PBEsol on the mesh": 0.146}, "spin_in_its_sphere_in_HSE06": {"s": 0.01, "p": 0.13, "d": 0.003}, "isotropic_a_MHz": {"HSE06": -12.8, "DD-PBE0": -9.54, "r²SCAN": -11.3, "PBEsol": -8.15, "PBEsol on the mesh": -6.82}, "axial_b_MHz": {"HSE06": -6.55, "DD-PBE0": -5.3, "r²SCAN": -5.79, "PBEsol": -4.22, "PBEsol on the mesh": -3.68}, "principal_values_in_HSE06_MHz": [-25.9, -6.56, -6.02], "axis_of_b_in_HSE06": "0.64 0.54 -0.54"}, {"nucleus": "⁷³Ge", "count": 1, "place_Å": "1.44 -1.44 1.44", "from_the_nearest_atom_with_the_most_spin_Å": 4.23, "neighbours": "3 Si at 2.37 Å and 1 Hg at 2.49 Å", "spin_on_each_atom": {"HSE06": 0.006, "DD-PBE0": 0.012, "r²SCAN": 0.005, "PBEsol": 0.017, "PBEsol on the mesh": 0.08}, "spin_in_its_sphere_in_HSE06": {"s": -0.003, "d": 0.005}, "isotropic_a_MHz": {"HSE06": 6.5, "DD-PBE0": 4.58, "r²SCAN": 4.8, "PBEsol": 2.99, "PBEsol on the mesh": -1.32}, "axial_b_MHz": {"HSE06": 0.49, "DD-PBE0": 0.42, "r²SCAN": 0.52, "PBEsol": 0.38, "PBEsol on the mesh": -1.83}, "principal_values_in_HSE06_MHz": [7.48, 6.01, 6.01], "axis_of_b_in_HSE06": "-0.58 0.58 -0.58"}, {"nucleus": "²⁹Si", "count": 6, "place_Å": "5.51 0.05 -5.60", "from_the_nearest_atom_with_the_most_spin_Å": 5.97, "neighbours": "4 Ge at 2.40 Å", "spin_on_each_atom": {"HSE06": 0.017, "DD-PBE0": 0.018, "r²SCAN": 0.018, "PBEsol": 0.017, "PBEsol on the mesh": 0.013}, "spin_in_its_sphere_in_HSE06": {"s": 0.001, "p": 0.007, "d": 0.001}, "isotropic_a_MHz": {"HSE06": -3.0, "DD-PBE0": -2.91, "r²SCAN": -4.32, "PBEsol": -3.32, "PBEsol on the mesh": -2.81}, "axial_b_MHz": {"HSE06": -1.24, "DD-PBE0": -1.25, "r²SCAN": -1.26, "PBEsol": -1.2, "PBEsol on the mesh": -0.8}, "principal_values_in_HSE06_MHz": [-5.49, -1.84, -1.68], "axis_of_b_in_HSE06": "0.68 -0.30 -0.67"}, {"nucleus": "²⁹Si", "count": 6, "place_Å": "2.73 0.05 -2.83", "from_the_nearest_atom_with_the_most_spin_Å": 2.39, "neighbours": "4 Ge at 2.39 to 2.41 Å", "spin_on_each_atom": {"HSE06": 0.037, "DD-PBE0": 0.036, "r²SCAN": 0.033, "PBEsol": 0.034, "PBEsol on the mesh": 0.029}, "spin_in_its_sphere_in_HSE06": {"p": 0.011, "d": 0.003}, "isotropic_a_MHz": {"HSE06": -1.28, "DD-PBE0": -1.47, "r²SCAN": -3.83, "PBEsol": -2.12, "PBEsol on the mesh": -2.83}, "axial_b_MHz": {"HSE06": -2.04, "DD-PBE0": -1.87, "r²SCAN": -1.84, "PBEsol": -1.63, "PBEsol on the mesh": -1.22}, "principal_values_in_HSE06_MHz": [-5.37, 0.99, 0.53], "axis_of_b_in_HSE06": "0.67 -0.35 -0.66"}, {"nucleus": "⁷³Ge", "count": 6, "place_Å": "4.12 1.44 -4.22", "from_the_nearest_atom_with_the_most_spin_Å": 3.83, "neighbours": "4 Si at 2.40 to 2.41 Å", "spin_on_each_atom": {"HSE06": 0.034, "DD-PBE0": 0.032, "r²SCAN": 0.032, "PBEsol": 0.03, "PBEsol on the mesh": 0.025}, "spin_in_its_sphere_in_HSE06": {"s": 0.002, "p": 0.02, "d": 0.001}, "isotropic_a_MHz": {"HSE06": -3.04, "DD-PBE0": -2.64, "r²SCAN": -3.51, "PBEsol": -2.71, "PBEsol on the mesh": -2.28}, "axial_b_MHz": {"HSE06": -1.09, "DD-PBE0": -0.99, "r²SCAN": -1.04, "PBEsol": -0.89, "PBEsol on the mesh": -0.72}, "principal_values_in_HSE06_MHz": [-5.23, -1.99, -1.91], "axis_of_b_in_HSE06": "0.64 0.46 -0.61"}, {"nucleus": "²⁹Si", "count": 3, "place_Å": "-0.01 -2.76 2.77", "from_the_nearest_atom_with_the_most_spin_Å": 4.78, "neighbours": "4 Ge at 2.37 to 2.40 Å", "spin_on_each_atom": {"HSE06": 0.015, "DD-PBE0": 0.017, "r²SCAN": 0.017, "PBEsol": 0.017, "PBEsol on the mesh": 0.023}, "spin_in_its_sphere_in_HSE06": {"s": 0.001, "p": 0.008}, "isotropic_a_MHz": {"HSE06": -2.84, "DD-PBE0": -2.47, "r²SCAN": -4.29, "PBEsol": -2.58, "PBEsol on the mesh": -2.41}, "axial_b_MHz": {"HSE06": -1.18, "DD-PBE0": -1.16, "r²SCAN": -1.19, "PBEsol": -1.09, "PBEsol on the mesh": -1.04}, "principal_values_in_HSE06_MHz": [-5.19, -1.73, -1.59], "axis_of_b_in_HSE06": "0.62 0.56 -0.56"}, {"nucleus": "²⁹Si", "count": 3, "place_Å": "-2.87 0.06 -2.87", "from_the_nearest_atom_with_the_most_spin_Å": 2.36, "neighbours": "4 Ge at 2.36 to 2.41 Å", "spin_on_each_atom": {"HSE06": 0.01, "DD-PBE0": 0.012, "r²SCAN": 0.009, "PBEsol": 0.013, "PBEsol on the mesh": 0.022}, "spin_in_its_sphere_in_HSE06": {"s": -0.001, "p": 0.001, "d": 0.002}, "isotropic_a_MHz": {"HSE06": 3.85, "DD-PBE0": 2.8, "r²SCAN": 2.1, "PBEsol": 1.9, "PBEsol on the mesh": -0.21}, "axial_b_MHz": {"HSE06": -0.59, "DD-PBE0": -0.6, "r²SCAN": -0.55, "PBEsol": -0.57, "PBEsol on the mesh": -0.91}, "principal_values_in_HSE06_MHz": [4.86, 4.01, 2.67], "axis_of_b_in_HSE06": "0.68 0.28 0.68"}], "agreement_between_methods": {"about": "Each is against HSE06. The overlap is 1 − Σ|s − s′|/Σ(|s| + |s′|) over all atoms, and is 1 where their spins are the same. The counts and the mean are over the shells above that have a principal value of 5 MHz or more in HSE06, and the mean is of the changes' sizes, in the principal value whose axis lies nearest to that of HSE06's largest.", "DD-PBE0": {"overlap_of_the_atoms'_spins": 0.91, "shells_with_the_same_sign_of_a": "7 of 7", "same_strongest_shell": true, "mean_change_in_the_largest_principal_value_percent": 16}, "r²SCAN": {"overlap_of_the_atoms'_spins": 0.93, "shells_with_the_same_sign_of_a": "7 of 7", "same_strongest_shell": true, "mean_change_in_the_largest_principal_value_percent": 20}, "PBEsol": {"overlap_of_the_atoms'_spins": 0.83, "shells_with_the_same_sign_of_a": "7 of 7", "same_strongest_shell": true, "mean_change_in_the_largest_principal_value_percent": 25}}, "host_crystal": {"space_group": "F-43m", "primitive_cell_Å": ["2.7734 -2.7734 0.0000", "-2.7734 0.0000 -2.7734", "2.7734 2.7734 0.0000"], "supercell_matrix": [[3, 6, 3], [3, 0, 3], [3, 0, -3]], "nearest_image_Å": 16.6}, "run_times": ["a rough start in PBEsol or PBEsol+U, an HSE06 relaxation, and the couplings in HSE06 and then in the three other methods, and in PBEsol on a mesh, in VASP (216 atoms): 7,686 s on 32 vCPUs (AMD EPYC).", "a rough start in PBEsol or PBEsol+U and an HSE06 relaxation of the other state, in VASP (216 atoms): 4,788 s on 32 vCPUs (Intel Xeon)."]}